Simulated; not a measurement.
{"formula": "ZnSiP", "space_group": "Cm", "property": "plasma frequency and Fermi velocity", "method": {"name": "r²SCAN+rVV10", "program": "The DFT code and BoltzTraP2 26.3.1", "known_error": "In our tests on 28 metals, its plasma frequencies missed the measured ones by 13% in the median and were mostly too high, most of all in the magnets Fe and FeSn, at 1.7 and 2.6 times the measured."}, "notes": ["BoltzTraP2 interpolated the bands from 1248 irreducible k-points. The sums over the Fermi surface are at 300 K, without spin–orbit coupling. The plasma frequency is Drude's, unscreened. All electrons are taken to have one mean free path λ, which isn't calculated. Correlations that make electrons heavier are left out."], "caution": "Some of these results are doubtful; see the notes after them.", "structure": {"cell": {"a": 6.799, "b": 3.974, "c": 8.455, "beta": 98.24}, "sites": [["Zn", "2a", 0, 0, 0], ["Zn", "2a", 0.4531, 0, 0.7326], ["Si", "2a", 0.0398, 0, 0.4138], ["Si", "2a", 0.6897, 0, 0.322], ["P", "2a", 0.1095, 0, 0.6837], ["P", "2a", 0.6739, 0, 0.0504]], "relaxed_in": "r²SCAN+rVV10", "starting_structure": "a calculated one from the Alexandria database"}, "values": {"plasma_frequency_eV": 0.7, "rms_fermi_velocity_1e5_m_per_s": 3.44, "resistivity_times_mean_free_path_1e-16_ohm_m2": 356, "lowest_plasma_frequency_eV": 0.47, "highest_plasma_frequency_eV": 0.97, "resistivity_times_mean_free_path_along_best_axis_1e-16_ohm_m2": 206, "resistivity_times_mean_free_path_along_worst_axis_1e-16_ohm_m2": 674}, "ground_state": {"method": "r²SCAN+rVV10", "program": "dft", "energy_above_hull_meV_per_atom": 96, "magnetic_order": "none"}, "notes_on_the_results": {"notes": ["The plasma frequency is 0.97 eV along b, 0.58 at 3° from c and 0.47 at 3° from the normal to the bc plane, with a root mean square of 0.70. On their own k-mesh, these sums have 0.030 states per eV and atom at the Fermi level.", "The resistivity times λ is 206 × 10⁻¹⁶ Ω m² along b, 476 at 3° from the normal to the ab plane and 674 at 3° from a, with a harmonic mean of 356.", "In this method it has few carriers, whose number rests on a slight overlap of the bands, so these figures are only rough."]}, "run_times": {"this_property": ["r²SCAN+rVV10 single point with band energies, 5 runs (6 atoms, 400 k-points): from 7 s (bands at 199 k-points) to 15 s (bands at 1,248 k-points) on 16 vCPUs (AMD EPYC), summing to 52 s.", "BoltzTraP2, band interpolation and Boltzmann transport, 3 runs (6 atoms, 3 bands): from 4 s (199 irreducible k-points) to 9 s (1,248 irreducible k-points) on 4 vCPUs (AMD EPYC), summing to 17 s.", "Together these used 15 vCPU-minutes."]}}